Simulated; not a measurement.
{"formula": "PtAsBr", "space_group": "P4_2/mmc", "property": "relaxed structure and formation energy", "method": {"name": "r²SCAN+rVV10", "program": "our DFT code"}, "notes": ["A learned potential took the relaxation's first steps, and DFT finished it. No distortion of lower symmetry was looked for, except any that an order of spins or orbitals brings, so the crystal may be unstable against one.", "The values with spin–orbit coupling rest on a further run, with no atom moved. All the others leave it out. In our tests on six compounds, our DFT code and VASP differed by 0.01 eV per atom on average in the coupling's effect on the formation energy.", "The hull is built from a list of measured and predicted phases of these elements, in the same method. Most of those were relaxed by a learned potential and then loosely by DFT, which in a few left the potential's cell as it was.", "In our tests the cohesive energies of 22 transition metals missed by 0.4 eV per atom on average, and a compound carries its elements' errors in proportion.", "The states at the Fermi level are averaged over about 0.1 eV.", "The formation energy is relative to fcc Pt, grey As and solid Br₂.", "Our list of phases has no other structure of this formula, so none was compared."], "values": {"formation_energy_eV_per_atom": -0.413, "energy_above_hull_meV_per_atom": 34, "cohesive_energy_eV_per_atom": 3.97, "band_gap_eV": 0.0, "states_at_fermi_level_per_eV_per_atom": 0.17, "unenhanced_sommerfeld_coefficient_mJ_per_K2_per_mol_of_atoms": 0.4, "density_g_per_cm3": 7.94, "volume_Å3_per_atom": 24.39, "magnetic_order": "none", "formation_energy_with_spin_orbit_eV_per_atom": -0.399, "band_gap_with_spin_orbit_eV": 0.0, "states_at_fermi_level_with_spin_orbit_per_eV_per_atom": 0.16, "dimensions_of_bonding": 3, "is_polar": false, "nearest_neighbours_Å": {"Pt–As": 2.45, "Pt–Br": 2.61}, "neighbours": {"Pt": "4 As (2 at 2.45 and 2 at 2.51 Å) and 2 Br at 2.61 Å [PtAs₄Br₂ octahedron, angles 76 to 99°]", "As": "4 Pt (2 at 2.45 and 2 at 2.51 Å)", "Br": "2 Pt at 2.61 Å (94° apart)"}, "shortest_distances_of_other_pairs_Å": {"Pt–Pt": 3.69}, "lowest_mixture_of_other_formulas": [{"formula": "PtAs2", "space_group": "Pa-3", "share_of_atoms": 0.5, "formation_energy_eV_per_atom": -0.599, "structure_is_from": "the Materials Project"}, {"formula": "PtBr3", "space_group": "R-3", "share_of_atoms": 0.333, "formation_energy_eV_per_atom": -0.322, "structure_is_from": "the Materials Project"}, {"formula": "PtBr", "space_group": "R-3m", "share_of_atoms": 0.167, "formation_energy_eV_per_atom": -0.238, "structure_is_from": "Alexandria"}], "energy_above_that_mixture_meV_per_atom": 34}, "structure": {"cell": {"a": 7.685, "c": 4.957}, "sites": [["Pt", "4j", 0.2513, 0, 0], ["As", "4l", 0.1957, 0, 0.5], ["Br", "4k", 0.2321, 0.5, 0.5]], "relaxed_in": "r²SCAN+rVV10", "before_relaxation": {"source": "a calculated one, made by putting other elements into a structure from the Materials Project or the Crystallography Open Database and relaxing it with the learned potential PET-OMat", "space_group": "P4_2/mmc", "cell": {"a": 7.875, "c": 5.056}, "sites": [["Pt", "4j", 0.2499, 0, 0], ["As", "4l", 0.191, 0, 0.5], ["Br", "4k", 0.2237, 0.5, 0.5]]}}, "notes_on_the_results": {"notes": ["Through its 4 As and 2 Br, Pt shares edges with 6 Pt, and corners with 2 Pt (Pt–As–Pt 160°).", "The relaxed crystal is itself among the listed phases, one built by analogy with a form of PtSeBr.", "No lower state came from starting with parallel or opposed spins.", "It has no gap, as the valence and conduction bands overlap, by at least 0.24 eV.", "With spin–orbit coupling it has no gap, as the valence and conduction bands overlap by at least 0.16 eV. Without it there is none, as they overlap by at least 0.24 eV. The two overlaps come from different k-points, so a change in them needn't all be the coupling's."], "on_the_method": {"known_error": "On compounds with a large volume per atom in our tests, it missed measured formation enthalpies by 0.06 eV per atom and volumes by 1.7% on average. Its competing phases and elements may have used any of our builds. Put on one zero, their energies agreed within 0.13 meV per atom in nine of ten, but about one magnetic run in fifty ended in another state."}}, "run_times": {"relaxation_and_ground_state": ["The learned potential PET-MAD, first guess at the structure, which DFT may not use (12 atoms): 16 s on 4 vCPUs (Intel Xeon).", "Our DFT code, r²SCAN+rVV10 single point, 4 runs (12 atoms): from 14 s (175 k-points, light settings) to 27 s (300 k-points) on 4 vCPUs (Intel Xeon), summing to 76 s.", "Our DFT code, r²SCAN+rVV10 single point, 7 runs (spin-polarised, light settings): from 5 s to 27 s (both of those: 12 atoms, 175 k-points) on 16 vCPUs, summing to 97 s.", "Our DFT code, r²SCAN+rVV10 relaxation (12 atoms, 128 k-points, 6 steps): 13 s on 16 vCPUs (Intel Xeon).", "Our DFT code, r²SCAN+rVV10 single point with band energies, 3 runs (12 atoms, 144 k-points): from 6 s (bands at 32 k-points) to 16 s (bands at 266 k-points) on 16 vCPUs, summing to 38 s.", "Our DFT code, r²SCAN+rVV10 single point with band energies (12 atoms, 144 k-points, bands at 22 k-points): 25 s on 4 vCPUs (Intel Xeon).", "Our DFT code, r²SCAN+rVV10 single point with density of states (12 atoms, 64 k-points, 512-point k-mesh for the density of states): 16 s on 16 vCPUs (Intel Xeon).", "Our DFT code, r²SCAN+rVV10+SOC single point with density of states (12 atoms, 64 k-points, 512-point k-mesh for the density of states): 41 s on 16 vCPUs (Intel Xeon).", "Our DFT code, r²SCAN+rVV10+SOC single point with band energies (12 atoms, 64 k-points, bands at 13 k-points): 11 s on 16 vCPUs (AMD EPYC).", "Together these used 65 vCPU-minutes."]}}